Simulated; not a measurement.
{"subject": "A step of wet etching: the Ti–O bond of TiF₃–OTi(OH)₃, attacked in water by OH⁻, with 3 further water molecules", "context": "The cluster is a free molecule that stands for one site of TiO₂, with no lattice to hold it. A metal starts with at most four neighbours here, fewer than it has in many solids, and so may react far more easily than its film. Its levels include its uptake of water, which is taken to be fast, so they aren't like for like with a nonmetal's. It can take up only the case's own few waters, which it shares with any second metal, so it may still have too few. The etchant is met in TMAH, KOH and ammonia baths. Clusters and etchants are crossed systematically, so this needn't be a workable etch, and one step's rate isn't a film's etch rate.", "cluster_smiles": "[OH][Ti]([OH])([OH])[O:2][Ti:1]([F])([F])[F]", "etchant_smiles": "[OH-:3]", "numbered_atoms": "1 is the centre, 2 leaves it, and 3 or an atom like it attacks. Protons on N, O, S and halogens are free to move, so the names are of the starting forms.", "total_charge": -1, "method": {"search": "A learned potential (OrbMol-v2), with a correction for the solvent that we fitted to DFT, searched at random for the complexes, intermediates and saddles, with protons passing directly or by way of the other molecules. It kept only paths on which the named etchant breaks the named bond, though a water may bind the centre too, and which leave the cluster's other bonds whole. So an attack by another of the molecules, on another bond or on a capping group may be faster. It also left out structures with a further bridge to a metal, which can be much lower. Most of that search ran on a quicker network that we taught to copy the potential, which then refined the lowest. A second search tried more of the waters on each metal, and other ways of sharing them and their protons, at the minima and saddles of the likelier paths, and a third did so again at those that then seemed to decide the barrier. DFT converged those that seemed clearly lower, and ωB97M-V chose among them. B3LYP-D4 binds each of a metal's ligands about 10 kJ/mol more weakly than ωB97M-V. That, and its liking for H₃O⁺, were then allowed for in choosing those forms, the paths and the side wells. All structures are closed shells, so no path by way of radicals, or of the solid's own electrons and holes, was searched.", "structures_and_vibrations": "B3LYP-D4 in PySCF, in a C-PCM continuum of water with SMD's radii (but at least 2 Å for metals), then converged the lowest candidates, followed each saddle downhill to both its ends by relaxations in short steps, and gave the vibrations, by differences of its forces. Its basis is def2-SVP on H to F, and def2-TZVP on heavier atoms without the main groups' f functions, with diffuse functions on N, chalcogens and halogens. Every structure, vibration and energy here is from DFT or beyond. ", "energies": "Final energies are single points by PySCF, in the def2-TZVPD basis with density fitting, in SMD's continuum of water at 25 °C, with SMD18's radii for Br and I and at least 2 Å for each metal. Elements past Kr have def2's scalar-relativistic core potentials, and there is no other relativity, no spin–orbit coupling and no counterpoise correction. The second continuum is C-PCM, with 1.2 times the van der Waals radii (1.32 Å for H, and at least 2.4 Å for metals) and no surface tensions. The values in a vacuum are on the same structures. There most ions with two or more negative charges don't bind their last electrons, which only the basis holds in. CCSD(T) is a composite estimate of its basis limit in a vacuum, with ωB97M-V's solvation energy added: Hartree–Fock in quadruple zeta, MP2's correlation extrapolated from triple and quadruple zeta (both by PySCF), and Psi4's DLPNO-CCSD(T) less its local MP2 in triple zeta, with its normal cut-offs, but for a tight one on pairs and looser ones on triples. The bases are jun-cc-pV(n+d)Z for H, B to F and Al to Cl, cc-pwCVnZ for the d block, and aug-cc-pwCVnZ less its highest diffuse shell for the heavier p block, with core potentials from Cu on. The d block's outer cores and the heavier p block's d shells are correlated, and other cores are frozen. On 14 small reactions of ours, the local approximation was 0.014 eV (0.6% of their mean size) from canonical CCSD(T) on average, and at most 0.04 eV (3%), and bound every complex a little too weakly.", "charges_and_bond_orders": "Charges, Wiberg's bond orders (both in intrinsic atomic orbitals) and frontier levels are ωB97M-V's in SMD. Atoms are numbered by their lines in that point's own structure, and angles are in degrees.", "free_energies": "A free energy adds to each method's energy the zero-point and thermal terms of a rigid rotor and harmonic oscillator, with Grimme's free-rotor entropy for soft modes, at 1 mol/L. Each state is the lowest arrangement that was found for it, with no symmetry number or entropy of conformers, so values are for one bond. Changes of conformer and of hydrogen bonds, the moves of protons away from an intermediate's centre or within the reactants' and products' complexes, and a metal's uptake of water are all taken to be fast.", "barriers_and_rates": "The barrier is the largest rise in free energy along the path, from the separate reactants, their complex, or any intermediate that is reached before that rise's top. B3LYP-D4, with estimated thermal terms, judges which minima off the path are so reached. But where such a minimum seemed deep enough to raise the barrier, and its way in lay within about 30 kJ/mol of that top, ωB97M-V at 25 °C settles it for all methods. Every method's barrier is along the path that is lowest by ωB97M-V, which needn't be its own lowest. Rates are Eyring's, with no tunnelling or recrossing. The continuum is that of pure water at 25 °C at every temperature, which is a rough stand-in for a hot or concentrated bath, and its own entropy is counted in the energy. Bringing molecules together costs a gas's entropy here, so a barrier from the separate reactants probably grows too fast with temperature, by roughly 15 kJ/mol in 100 K, and these rates give no reliable activation energy."}, "known_errors": "These calculations missed their check against measurements, in every method. On 31 measured rates of molecules in water, ωB97M-V's barriers are 13 kJ/mol (17%) off on average, which is over a hundredfold in rate. It orders 49 of 53 clearly different pairs of molecules' rates rightly, but its differences are about as far off as the measured ones are large. Against 19 etch rates of Si, Ge and their compounds, each taken as one site's barrier, it's 27 kJ/mol (30%) off, and orders only 16 of 21 clear pairs rightly, so it doesn't predict selectivities. Its 22 activation energies are 30 kJ/mol (51%) too low on average. No molecule tested an oxidation, fluoride's attack on Si, or any bond of Si or Ge but Si–O, and nothing tested HfO₂, ZrO₂, a low-k film or any III–V compound but AlN. For metals, ωB97M-V's barriers are 15 kJ/mol (29%) too low on average for eight exchanges on dissolved Al and Ga. Against nine etch rates of metals' oxides they are 44 (54%) too low, and order only 8 of 14 clear pairs rightly. Water's own path also runs in such a bath, so a barrier above water's doesn't mean that this etchant slows the step. In our own tests, three new searches in place of the one, with an earlier and less thorough way of following them up, moved 102 barriers by 4 kJ/mol (6%) on average, 13 of them by over 10, and by at most 26. Converging and vibrating the structures again in a triple-zeta basis on every atom moved 21 smaller cases' barriers by 1.2 kJ/mol (1.4%) on average, and by at most 4. The forces leave out the grid's response. Adding it, on a finer grid, moved 34 structures' free energies by 0.3 kJ/mol on average (0.4% of a typical barrier), and by at most 3.", "separate_reactants": {"about": "The zero of every level is the cluster alone at 1 mol/L, and the etchant together with its waters at 1 mol/L, each in the continuum. Its metal has taken up no more water there, so the other levels include any that it then binds.", "cluster": {"centre": "Ti6", "centre's_charge": 1.69, "centre's_neighbours": [{"atoms": "Ti6–O5", "group": "O(Ti), which leaves", "length_ang": 1.74, "bond_order": 1.2, "charge": -0.71, "hydrogen_bonds_accepted": 0}, {"atoms": "Ti6–F7", "group": "F", "length_ang": 1.788, "bond_order": 0.81, "charge": -0.5, "hydrogen_bonds_accepted": 0, "angle_from_the_leaving_atom": 109}, {"atoms": "Ti6–F8", "group": "F", "length_ang": 1.787, "bond_order": 0.81, "charge": -0.5, "hydrogen_bonds_accepted": 0, "angle_from_the_leaving_atom": 109}, {"atoms": "Ti6–F9", "group": "F", "length_ang": 1.787, "bond_order": 0.81, "charge": -0.5, "hydrogen_bonds_accepted": 0, "angle_from_the_leaving_atom": 109}], "highest_filled_eV": -11.75, "lowest_empty_eV": 0.03}, "etchant_with_its_waters": {"molecules": "OH⁻ + 3 H₂O", "highest_filled_eV": -9.85}}, "mechanism": "hydrolysis, in which the metal's uptake of water isn't counted as a step of its own", "lowest_path_found": [{"point": "the reactants' complex", "molecules": "Ti₂H₆O₆F₃⁻ + 2 H₂O", "free_energy_at_25_C_kJ_per_mol": {"ωB97M-V": -92.6, "PBE0-D3(BJ)": -78.1, "r²SCAN-D4": -89.3, "LC-ωPBE-D3(BJ)": -81.5, "ωB97M-V in C-PCM": -113.9}, "energy_without_thermal_terms_by_ωB97M-V_kJ_per_mol": -181.6, "centre": "Ti6", "centre's_charge": 1.56, "centre's_neighbours": [{"atoms": "Ti6–O5", "group": "O(Ti), which leaves", "length_ang": 1.748, "bond_order": 1.26, "charge": -0.73, "hydrogen_bonds_accepted": 0}, {"atoms": "Ti6–F7", "group": "F", "length_ang": 1.854, "bond_order": 0.67, "charge": -0.58, "hydrogen_bonds_accepted": 0, "angle_from_the_leaving_atom": 102}, {"atoms": "Ti6–F8", "group": "F", "length_ang": 1.854, "bond_order": 0.67, "charge": -0.58, "hydrogen_bonds_accepted": 0, "angle_from_the_leaving_atom": 102}, {"atoms": "Ti6–F9", "group": "F", "length_ang": 1.845, "bond_order": 0.7, "charge": -0.56, "hydrogen_bonds_accepted": 0, "angle_from_the_leaving_atom": 101}, {"atoms": "Ti6–O11", "group": "OH₂", "length_ang": 2.494, "bond_order": 0.15, "charge": -0.76, "hydrogen_bonds_accepted": 0, "angle_from_the_leaving_atom": 175}, {"atoms": "Ti6–O12", "group": "OH₂", "length_ang": 2.135, "bond_order": 0.34, "charge": -0.75, "hydrogen_bonds_accepted": 0, "angle_from_the_leaving_atom": 94}]}, {"point": "held point 1", "what": "No lower saddle was found for this part, in which Ti6–O5 breaks. In its place this is the structure relaxed with O5–Ti6 held apart, from which DFT falls to the bonded side when it's let go.", "force_left_on_that_bond_eV_per_ang": 0.08, "free_energy_at_25_C_kJ_per_mol": {"ωB97M-V": -64.6, "PBE0-D3(BJ)": -46.4, "r²SCAN-D4": -58.9, "LC-ωPBE-D3(BJ)": -52.8, "ωB97M-V in C-PCM": -72.8}, "energy_without_thermal_terms_by_ωB97M-V_kJ_per_mol": -154.4, "centre": "Ti6", "centre's_charge": 1.48, "centre's_neighbours": [{"atoms": "Ti6–O5", "group": "OH(Ti), which leaves", "length_ang": 3.637, "bond_order": 0, "charge": -0.83, "hydrogen_bonds_accepted": 0}, {"atoms": "Ti6–F7", "group": "F", "length_ang": 1.872, "bond_order": 0.63, "charge": -0.61, "hydrogen_bonds_accepted": 0, "angle_from_the_leaving_atom": 69}, {"atoms": "Ti6–F8", "group": "F", "length_ang": 1.898, "bond_order": 0.55, "charge": -0.59, "hydrogen_bonds_accepted": 1, "angle_from_the_leaving_atom": 75}, {"atoms": "Ti6–F9", "group": "F", "length_ang": 1.91, "bond_order": 0.53, "charge": -0.6, "hydrogen_bonds_accepted": 1, "angle_from_the_leaving_atom": 68}, {"atoms": "Ti6–O11", "group": "O", "length_ang": 1.653, "bond_order": 1.84, "charge": -0.75, "hydrogen_bonds_accepted": 0, "angle_from_the_leaving_atom": 172}, {"atoms": "Ti6–O13", "group": "OH₂", "length_ang": 2.15, "bond_order": 0.31, "charge": -0.74, "hydrogen_bonds_accepted": 0, "angle_from_the_leaving_atom": 89}]}, {"point": "the products' complex", "molecules": "TiH₄O₃F₃⁻ + TiH₆O₅", "free_energy_at_25_C_kJ_per_mol": {"ωB97M-V": -74.2, "PBE0-D3(BJ)": -51.4, "r²SCAN-D4": -69.1, "LC-ωPBE-D3(BJ)": -58.3, "ωB97M-V in C-PCM": -91.8}, "energy_without_thermal_terms_by_ωB97M-V_kJ_per_mol": -159.1, "centre": "Ti6", "centre's_charge": 1.49, "centre's_neighbours": [{"atoms": "Ti6–O5", "group": "OH(Ti), which leaves", "length_ang": 5.973, "bond_order": 0, "charge": -0.81, "hydrogen_bonds_accepted": 0}, {"atoms": "Ti6–F7", "group": "F", "length_ang": 1.918, "bond_order": 0.52, "charge": -0.6, "hydrogen_bonds_accepted": 1}, {"atoms": "Ti6–F8", "group": "F", "length_ang": 1.881, "bond_order": 0.61, "charge": -0.61, "hydrogen_bonds_accepted": 0}, {"atoms": "Ti6–F9", "group": "F", "length_ang": 1.869, "bond_order": 0.65, "charge": -0.59, "hydrogen_bonds_accepted": 0}, {"atoms": "Ti6–O10", "group": "O", "length_ang": 1.679, "bond_order": 1.68, "charge": -0.75, "hydrogen_bonds_accepted": 1}, {"atoms": "Ti6–O11", "group": "OH₂", "length_ang": 2.485, "bond_order": 0.13, "charge": -0.76, "hydrogen_bonds_accepted": 0}, {"atoms": "Ti6–O12", "group": "OH₂", "length_ang": 2.178, "bond_order": 0.29, "charge": -0.74, "hydrogen_bonds_accepted": 0}]}], "barrier": {"at_25_C_kJ_per_mol": {"ωB97M-V": 28.0, "PBE0-D3(BJ)": 31.7, "r²SCAN-D4": 30.4, "LC-ωPBE-D3(BJ)": 28.7, "ωB97M-V in C-PCM": 41.1}, "range_over_the_methods_kJ_per_mol": 13.1, "that_range_as_percent_of_ωB97M-V's_barrier": 47, "by_ωB97M-V_it_runs": "from the reactants' complex to held point 1", "its_parts_by_ωB97M-V_kJ_per_mol": {"energy_in_a_vacuum": 43.6, "the_continuum": -16.3, "zero_point_energy": -3.4, "thermal_enthalpy": -3.2, "minus_T_times_entropy": 7.3}, "the_same_rise_by_the_structures'_B3LYP-D4_kJ_per_mol": 35.2}, "rates": [{"celsius": 25, "barrier_by_ωB97M-V_kJ_per_mol": 28.0, "log10_of_the_rate_per_second_with_1_mol_per_L_of_etchant": {"ωB97M-V": 7.9, "PBE0-D3(BJ)": 7.2, "r²SCAN-D4": 7.5, "LC-ωPBE-D3(BJ)": 7.8, "ωB97M-V in C-PCM": 5.6}}, {"celsius": 80, "barrier_by_ωB97M-V_kJ_per_mol": 29.1, "log10_of_the_rate_per_second_with_1_mol_per_L_of_etchant": {"ωB97M-V": 8.6, "PBE0-D3(BJ)": 8.0, "r²SCAN-D4": 8.2, "LC-ωPBE-D3(BJ)": 8.5, "ωB97M-V in C-PCM": 6.6}}], "net_reaction": {"about": "That bond's reaction with the neutral reagent, between separate molecules in the continuum with no explicit water, each at 1 mol/L but for water, which is pure. Against eight measured equilibria, ωB97M-V's net reactions are 28 kJ/mol (109%) too favourable for the four in which HF replaces a borate's OH, and 6 (47%) off on average for the rest.", "smiles": "O + [OH][Ti]([OH])([OH])[O][Ti]([F])([F])[F] >> [OH][Ti]([F])([F])[F] + [OH][Ti]([OH])([OH])[OH]", "free_energy_at_25_C_kJ_per_mol": {"ωB97M-V": 13.9, "PBE0-D3(BJ)": 16.8, "r²SCAN-D4": 15.3, "LC-ωPBE-D3(BJ)": 16.0, "CCSD(T)": 23.9, "ωB97M-V in C-PCM": 13.5}, "energy_without_thermal_terms_by_ωB97M-V_kJ_per_mol": 42.5}, "other_saddles_or_held_points": {"about": "These are the structures' own B3LYP-D4 energies, with no thermal terms, above the reactants' complex. None is on the paths above.", "list": [{"between": ["the products' complex", "a side reaction's product"], "is_a_saddle": true, "energy_kJ_per_mol": 50.3, "changing_bonds_ang": ["O–Ti 3.00"]}]}, "starts_in_the_search": 11452, "doubts": ["Some of these results are doubtful; see the notes after them."], "series": ["MF₃–OM(OH)₃, in which what changes is the element M", "TiF₃–OTi(OH)₃ with each etchant"], "structures_ang": {"the separate cluster": ["O -1.407 1.266 -1.791", "Ti -0.388 0.017 -0.986", "O 1.245 -0.061 -1.739", "O -1.182 -1.597 -1.048", "O -0.177 0.498 0.816", "Ti 0.642 0.238 2.329", "F 2.309 0.868 2.196", "F -0.246 1.099 3.619", "F 0.688 -1.515 2.678", "H -2.267 1.127 -2.221", "H 1.584 0.486 -2.467", "H -0.802 -2.424 -1.386"], "the reactants' complex": ["O -0.868 1.481 -2.351", "Ti -1.989 0.377 -1.312", "O -1.737 -1.414 -1.843", "O -3.583 0.830 -1.475", "O -1.456 0.535 0.521", "Ti -0.271 0.353 1.792", "F -0.379 -1.462 2.159", "F 0.626 1.974 1.716", "F -1.271 0.841 3.264", "O 1.683 1.516 -1.470", "O 1.551 0.032 3.465", "O 1.287 -0.277 0.476", "O 0.561 -2.463 -0.889", "H -1.197 2.251 -2.839", "H -2.467 -1.998 -2.095", "H 2.256 1.187 -2.179", "H 0.770 1.545 -1.863", "H 1.318 -0.624 4.141", "H 1.748 0.842 3.961", "H 1.070 -1.120 -0.015", "H 1.497 0.395 -0.234", "H -0.291 -2.146 -1.291", "H 1.142 -2.654 -1.640"], "held point 1": ["O 1.321 0.494 1.083", "Ti 0.047 -0.839 1.569", "O -0.248 -1.110 3.358", "O 1.130 -2.239 1.187", "O -1.328 -1.251 0.399", "Ti -0.779 1.375 -2.058", "F -2.147 0.213 -2.592", "F 0.534 0.055 -2.428", "F -1.847 1.991 -0.599", "O 1.869 -2.092 -1.429", "O -0.750 2.544 -3.226", "O -1.184 1.043 1.811", "O 0.818 2.147 -0.843", "H 2.212 0.157 0.902", "H -1.065 -0.867 3.821", "H 1.454 -2.301 0.247", "H 1.365 -1.326 -1.785", "H 1.608 -2.844 -1.982", "H -1.218 -2.035 -0.161", "H -1.461 1.428 0.943", "H -2.006 0.899 2.305", "H 0.647 3.023 -0.463", "H 1.028 1.537 -0.060"], "the products' complex": ["O 1.278 -1.578 -0.537", "Ti -0.454 -2.193 -0.984", "O -1.002 -3.918 -0.571", "O -0.766 -1.871 1.194", "O -0.054 -2.609 -2.742", "Ti -0.269 1.928 1.137", "F -0.898 1.564 -0.638", "F 0.969 2.642 2.359", "F -1.551 3.250 1.451", "O -0.910 0.616 1.965", "O 0.820 3.701 -0.222", "O 1.503 0.884 0.418", "O -1.699 -0.893 -1.195", "H -0.111 -2.299 1.766", "H -1.420 -4.092 0.287", "H -0.817 -0.911 1.502", "H -0.003 -1.937 -3.439", "H 1.034 4.495 0.293", "H 0.258 4.017 -0.946", "H 2.213 0.854 1.076", "H 1.399 -0.053 0.074", "H 1.938 -1.647 -1.244", "H -1.457 0.050 -1.004"]}, "notes_on_the_results": {"doubts": ["The highest point of the climb is held point 1, and no saddle, so the barrier is only a rough one."]}, "run_times": ["search by a learned potential (OrbMol-v2) plus a model of solvation, 6 runs (11 to 23 atoms): 110 to 1,210 s each on 16 vCPUs (AMD EPYC, Intel Xeon).", "convergence of saddles, with the descents to their ends, by B3LYP-D4 in C-PCM water, in PySCF, 2 runs (23 atoms): 356 to 1,004 s each on 8 vCPUs (Intel Xeon).", "relaxation of the lowest candidates by B3LYP-D4 in C-PCM water, in PySCF, 6 runs (12 to 23 atoms): 278 to 826 s each on 8 vCPUs (AMD EPYC, Intel Xeon).", "vibrations by B3LYP-D4 in C-PCM water, in PySCF, 5 runs (12 to 23 atoms): 224 to 1,254 s each on 16 vCPUs (AMD EPYC, Intel Xeon).", "def2-TZVPD single points in PySCF, in four functionals in SMD water, and in ωB97M-V also in C-PCM and a vacuum, 7 runs (23 atoms): 662 to 1,194 s each on 8 vCPUs (AMD EPYC, Intel Xeon).", "relaxation of the lowest candidates by B3LYP-D4 in C-PCM water, in PySCF, 4 runs (3 to 11 atoms): 17 to 163 s each on 4 vCPUs (AMD EPYC).", "vibrations by B3LYP-D4 in C-PCM water, in PySCF, 4 runs (3 to 11 atoms): 7 to 149 s each on 4 vCPUs (AMD EPYC).", "search by a learned potential (OrbMol-v2) plus a model of solvation, 3 runs (3 to 9 atoms): 10 to 205 s each on 4 vCPUs (AMD EPYC, Intel Xeon).", "def2-TZVPD single points in PySCF, in four functionals in SMD water, and in ωB97M-V also in C-PCM and a vacuum, 5 runs (3 to 12 atoms): 18 to 617 s each on 4 vCPUs (AMD EPYC)."]}